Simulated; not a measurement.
{"formula": "Tl2Ni2O5", "space_group": "P4/mmm", "property": "Bader charges", "method": {"name": "r²SCAN+U (U = 2.4 eV on Ni), with Bader's analysis of the density", "program": "our DFT code", "known_error": "In our tests on over 100 crystals, our DFT code's and VASP's mean charges of an element differed by 0.01 e in the median, and by about 0.3 e at most, in perchlorates, where our DFT code's match a calculation with all the electrons."}, "notes": ["Sites are numbered by element in the order of the structure's list, and are given only where an element's atoms differ by 0.05 e or more.", "A Bader charge is not an oxidation state: in a salt it's usually smaller, and in an alloy it also counts how the atoms share the space.", "Our own script averages the atoms' charges, and gives any maximum of the density on a bond between two like atoms of a non-metal or metalloid to those atoms.", "Electrons between the atoms, as in an electride, count as an atom's unless the density has a maximum there.", "The values leave out spin–orbit coupling.", "The remaining notes are on the crystal's structure and ground state.", "r²SCAN+U can choose the wrong magnetic order, or give one to a crystal that really has none."], "caution": "The crystal's structure or ground state is in some doubt; see the notes after the results.", "values": {"mean_charges_e": {"Tl": 1.33, "Ni": 1.37, "O": -1.08}, "charges_of_unlike_sites_e": {"Tl1": 1.05, "Tl2": 1.6}, "mean_basin_volumes_Å3": {"Tl": 17.6, "Ni": 8.7, "O": 11.3}}, "structure": {"cell": {"a": 3.777, "c": 7.635}, "sites": [["Tl", "1a", 0, 0, 0], ["Tl", "1b", 0, 0, 0.5], ["Ni", "2h", 0.5, 0.5, 0.2578], ["O", "1c", 0.5, 0.5, 0], ["O", "4i", 0, 0.5, 0.3095]], "relaxed_in": "r²SCAN+U (U = 2.4 eV on Ni)", "starting_structure": "a calculated one from the Open Quantum Materials Database"}, "ground_state": {"method": "r²SCAN+U", "program": "our DFT code", "energy_above_hull_meV_per_atom": 255, "magnetic_order": "antiferromagnetic"}, "notes_on_the_results": {"notes": ["The remaining notes are on the crystal's structure and ground state.", "The crystal comes out as a metal with its U, which suits insulators: a U favours moments, and an order of charges or orbitals that would open a gap can be missed."]}, "run_times": {"this_property": ["Our DFT code, r²SCAN+U single point with Bader charges (9 atoms, 784 k-points, spin-polarised): 94 s on 4 vCPUs (Intel Xeon)."]}}